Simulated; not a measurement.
{"formula": "C22H18CuN2O18Yb2", "space_group": "P-1", "property": "relaxed structure and formation energy", "method": {"name": "r²SCAN+rVV10", "program": "dft", "known_error": "On molecular and organic crystals with hydrogen in our tests, none with a Hubbard U, it put 14 formation energies 0.1 eV per atom below their measured enthalpies, and made volumes 5% too small, on average. Its competing phases and elements may have used any of our builds. Put on one zero, their energies agreed within 0.13 meV per atom in nine of ten, but about one magnetic run in fifty ended in another state."}, "notes": ["DFT took every step of the relaxation. No distortion of lower symmetry was looked for, except any that an order of spins or orbitals brings, so the crystal may be unstable against one.", "The values with spin–orbit coupling rest on a further run, with no atom moved and the spins started along c. All the others leave it out.", "The hull is built from a list of measured and predicted phases of these elements, in the same method. Most of those were relaxed by a learned potential and then loosely by DFT, which in a few left the potential's cell as it was.", "In our tests the cohesive energies of 22 transition metals missed by 0.4 eV per atom on average, and a compound carries its elements' errors in proportion.", "The formation energy leaves out zero-point energy, which matters with so much hydrogen.", "An organic compound can lie far above the hull and still keep, since its bonds change only over high barriers.", "The groups are judged by their atoms' distances, and leave out bonds to metals.", "A label such as H1 counts that element's sites, in the structure's order.", "Our list of phases has no other structure of this formula, so none was compared.", "r²SCAN binds trivalent Yb too weakly, by about 0.6 eV for each Yb atom beyond its usual error, and divalent YbCl₂ by 0.4, in our tests against measurement. It also puts Yb's filled 4f levels too high, which narrows the gap of a compound of divalent Yb or closes it. r²SCAN binds monovalent Cu in oxides too weakly against divalent Cu and the metal, by about 0.1 eV for each Cu atom in our test against measurement. So it makes Cu₂O unstable against CuO and Cu, though the real one is stable.", "Beside the open 4f shell of trivalent Ce, Eu or Yb, the gap in r²SCAN+rVV10 usually opens at the 4f levels, and was 4 to 8 times too narrow in our tests on five oxides.", "r²SCAN+rVV10 can choose the wrong magnetic order, or give one to a crystal that really has none."], "caution": "Some of these results are doubtful; see the notes after them.", "values": {"formation_energy_eV_per_atom": -0.828, "energy_above_hull_meV_per_atom": 155, "cohesive_energy_eV_per_atom": 5.29, "band_gap_eV": 0.27, "gap_is_direct": true, "least_direct_gap_eV": 0.27, "density_g_per_cm3": 2.68, "volume_Å3_per_atom": 9.92, "magnetic_order": "ferrimagnetic", "kind_of_order_is_decided_in_this_method": false, "net_moment_μB_per_formula_unit": 1.0, "formation_energy_with_spin_orbit_eV_per_atom": -0.831, "band_gap_with_spin_orbit_eV": 0.3, "covalent_groups_of_non_metals_per_formula_unit": {"C7H3NO4": 2, "C4H4O4": 2, "H2O": 2}, "dimensions_of_bonding": 2, "is_polar": false, "nearest_neighbours_Å": {"H–O": 0.98, "H–C": 1.08, "C–O": 1.24, "N–C": 1.33, "C–C": 1.38, "N–Cu": 1.94, "Yb–O": 2.22}, "neighbours": {"N": "2 C at 1.33 and 1.35 Å (121° apart) and 1 Cu at 1.94 Å", "H1, H2, H4, H6, H7, H8 and H9": "1 C at 1.08 to 1.10 Å", "H3 and H5": "1 O at 0.98 Å, facing 1 O at 1.80 to 1.84 Å (O–H···O 160 to 171°)", "Yb": "8 O at 2.22 to 2.52 Å", "Cu": "2 N at 1.94 Å and 4 O (2 at 1.94 and 2 at 2.56 Å)", "C1 and C4": "2 H at 1.09 to 1.10 Å (107 to 109° apart) and 2 C at 1.50 to 1.53 Å (C–C–C 110 to 113°)", "C2, C5, C6 and C9": "2 O at 1.24 to 1.28 Å (119 to 125° apart) and 1 C at 1.50 to 1.51 Å", "C3": "1 H at 1.08 Å, 1 N at 1.33 Å and 1 C at 1.39 Å (N–C–C 121°)", "C7 and C11": "1 H at 1.08 Å and 2 C at 1.38 to 1.40 Å (C–C–C 119 to 120°)", "C8": "1 N at 1.35 Å and 2 C at 1.39 and 1.50 Å", "C10": "3 C (1 at 1.39, 1 at 1.40 and 1 at 1.51 Å)", "O1": "1 C at 1.24 Å and 1 Cu at 2.56 Å (C–O–Cu 125°)", "O2, O3, O6, O7 and O9": "1 C at 1.25 to 1.28 Å and 1 Yb at 2.22 to 2.34 Å", "O4": "1 C at 1.27 Å and 1 Cu at 1.94 Å (C–O–Cu 113°)", "O5": "2 H at 0.98 Å (108° apart) and 1 Yb at 2.33 Å", "O8": "1 C at 1.27 Å and 2 Yb at 2.27 and 2.52 Å"}, "shortest_distances_of_other_pairs_Å": {"Yb–C": 2.69, "Cu–C": 2.7, "Yb–Yb": 3.97}, "lowest_mixture_of_other_formulas": [{"formula": "NH4HCO3", "space_group": "Pccn", "share_of_atoms": 0.318, "formation_energy_eV_per_atom": -0.965, "structure_is_from": "the Materials Project"}, {"formula": "C", "share_of_atoms": 0.278}, {"formula": "Yb(CO3)(OH)", "space_group": "P2_12_12_1", "share_of_atoms": 0.222, "formation_energy_eV_per_atom": -2.209, "structure_is_by_analogy": true}, {"formula": "H2O", "space_group": "R-3", "share_of_atoms": 0.143, "formation_energy_eV_per_atom": -1.067, "structure_is_from": "the Materials Project"}, {"formula": "CO2", "space_group": "Pa-3", "share_of_atoms": 0.024, "formation_energy_eV_per_atom": -1.384, "structure_is_from": "the Materials Project"}, {"formula": "Cu", "share_of_atoms": 0.016}], "energy_above_that_mixture_meV_per_atom": 155}, "structure": {"cell": {"a": 6.455, "b": 7.861, "c": 12.916, "alpha": 102.68, "beta": 91.3, "gamma": 101.46}, "sites": [["N", "2i", 0.2137, 0.8899, 0.0498], ["H", "2i", 0.0037, 0.9465, 0.3666], ["H", "2i", 0.0767, 0.6302, 0.9799], ["H", "2i", 0.1023, 0.2244, 0.2963], ["H", "2i", 0.146, 0.8279, 0.2723], ["H", "2i", 0.1523, 0.3027, 0.4207], ["H", "2i", 0.2153, 0.8893, 0.5162], ["H", "2i", 0.3793, 0.9942, 0.4295], ["H", "2i", 0.3597, 0.5101, 0.0601], ["H", "2i", 0.3326, 0.2753, 0.8348], ["Yb", "2i", 0.4302, 0.5748, 0.6497], ["Cu", "1a", 0, 0, 0], ["C", "2i", 0.0875, 0.8362, 0.3513], ["C", "2i", 0.0731, 0.3313, 0.6496], ["C", "2i", 0.209, 0.7159, 0.0312], ["C", "2i", 0.2694, 0.8722, 0.436], ["C", "2i", 0.2739, 0.9205, 0.7757], ["C", "2i", 0.3522, 0.1974, 0.1179], ["C", "2i", 0.369, 0.6521, 0.0737], ["C", "2i", 0.3726, 0.0087, 0.1114], ["C", "2i", 0.3873, 0.7226, 0.4155], ["C", "2i", 0.4591, 0.045, 0.8447], ["C", "2i", 0.4618, 0.2277, 0.8663], ["O", "2i", 0.0932, 0.926, 0.8058], ["O", "2i", 0.1301, 0.3694, 0.5619], ["O", "2i", 0.1587, 0.4308, 0.7363], ["O", "2i", 0.2028, 0.2188, 0.0598], ["O", "2i", 0.2152, 0.2882, 0.3518], ["O", "2i", 0.3125, 0.8271, 0.6877], ["O", "2i", 0.4422, 0.6686, 0.3234], ["O", "2i", 0.43, 0.6464, 0.4885], ["O", "2i", 0.481, 0.3243, 0.1752]], "relaxed_in": "r²SCAN+rVV10", "before_relaxation": {"source": "a measured one from the Crystallography Open Database", "space_group": "P-1", "cell": {"a": 6.575, "b": 8.049, "c": 13.026, "alpha": 102.93, "beta": 91.12, "gamma": 101.83}, "sites": [["N", "2i", 0.2102, 0.893, 0.0533], ["H", "2i", 0.0146, 0.9268, 0.3687], ["H", "2i", 0.096, 0.6424, 0.9968], ["H", "2i", 0.1228, 0.2401, 0.3062], ["H", "2i", 0.1348, 0.8173, 0.286], ["H", "2i", 0.1649, 0.2982, 0.4111], ["H", "2i", 0.2007, 0.8626, 0.5075], ["H", "2i", 0.3534, 0.9632, 0.4397], ["H", "2i", 0.3564, 0.5428, 0.0697], ["H", "2i", 0.3596, 0.2558, 0.8354], ["Yb", "2i", 0.4386, 0.5793, 0.6494], ["Cu", "1a", 0, 0, 0], ["C", "2i", 0.078, 0.826, 0.3547], ["C", "2i", 0.0863, 0.3341, 0.6485], ["C", "2i", 0.2067, 0.7223, 0.0374], ["C", "2i", 0.2561, 0.8544, 0.4385], ["C", "2i", 0.2795, 0.9151, 0.777], ["C", "2i", 0.3467, 0.1968, 0.1176], ["C", "2i", 0.363, 0.662, 0.0798], ["C", "2i", 0.368, 0.0112, 0.1125], ["C", "2i", 0.3686, 0.7056, 0.4153], ["C", "2i", 0.4661, 0.0379, 0.8433], ["C", "2i", 0.4696, 0.2177, 0.862], ["O", "2i", 0.1058, 0.9242, 0.8075], ["O", "2i", 0.1361, 0.3812, 0.5643], ["O", "2i", 0.182, 0.4214, 0.7342], ["O", "2i", 0.2041, 0.2154, 0.0578], ["O", "2i", 0.2156, 0.2746, 0.3558], ["O", "2i", 0.315, 0.8194, 0.6904], ["O", "2i", 0.4002, 0.6418, 0.3227], ["O", "2i", 0.4337, 0.6439, 0.4884], ["O", "2i", 0.4705, 0.3216, 0.1765]]}}, "measured": ["Measured at an unlisted temperature: a = 6.575 Å, b = 8.049 Å, c = 13.026 Å, α = 102.93°, β = 91.12° and γ = 101.83° (Zhang et al., CrystEngComm, 2017; COD 7227383). The relaxed volume is 4.7% smaller. In the measured cell, the relaxed fractional coordinates put the farthest atom 0.33 Å from its measured place."], "notes_on_the_results": {"notes": ["Through its 8 O, Yb shares an edge with 1 Yb. Through its 2 N and 4 O, Cu shares no corner. That count leaves out C.", "The strongest bonds, judged by their lengths, form layers, and the shortest contact between those is H–H at 2.26 Å. Between atoms other than H it is C–O at 2.79 Å.", "The formation energy is relative to N₂ molecules, H₂ molecules, fcc Yb, fcc Cu, graphite and O₂ molecules.", "The magnetic order is undecided, since the lowest states are too close to rank with confidence.", "The band gap is direct, at the zone-boundary point k = (0.5, 0, −0.5). Both edges of the gap belong to the minority spin. The valence bands are as high at the zone-boundary point k = (0.5, 0, 0), to within 0.01 eV. The conduction bands are as low at Γ, to within 0.01 eV. Here k is in the reciprocal axes of the conventional cell.", "Spin–orbit coupling changes the gap by at most a third, and on average narrows the direct gaps by under a third of the least one, so the bands are taken not to be inverted by it. Its band edges weren't searched for again with spin–orbit coupling, so its gap with that may be too wide."]}, "run_times": {"relaxation_and_ground_state": ["The learned potential PET-MAD, first guess at the structure, which DFT may not use (63 atoms): 34 s on 4 vCPUs (AMD EPYC).", "r²SCAN+rVV10 single point, 49 runs: from 17 s (63 atoms, 36 k-points, light settings) to 93 s (63 atoms, 64 k-points, spin-polarised) on 16 vCPUs, summing to 39 min.", "r²SCAN+rVV10 relaxation, 15 runs (spin-polarised): from 52 s (63 atoms, 36 k-points, 2 steps) to 5.2 min (126 atoms, 18 k-points, 11 steps) on 16 vCPUs (AMD EPYC), summing to 35 min.", "r²SCAN+rVV10 single point with band energies, 3 runs (63 atoms, spin-polarised): from 47 s (24 k-points, bands at 17 k-points) to 2.6 min (64 k-points, bands at 138 k-points) on 16 vCPUs (AMD EPYC), summing to 5.2 min.", "r²SCAN+rVV10+SOC single point with band energies (63 atoms, 24 k-points, bands at 17 k-points): 2.0 min on 16 vCPUs (AMD EPYC).", "Together these used 22 vCPU-hours."]}}